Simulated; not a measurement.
{"formula": "NaVSi2O6", "space_group": "C2/c", "property": "the elastic constants, and the bulk, shear and Young's moduli", "method": {"name": "small strains, starting from the crystal as relaxed in revPBE", "program": "our DFT code", "run_in": "revPBE", "as_run": ["Our DFT code strained the relaxed crystal, in revPBE."], "in_general": "The cell is strained slightly along each independent direction, its atoms are relaxed, and the elastic constants are read from the stresses, in the ground state's own method and magnetic order. The moduli are Hill's means for a dense polycrystal at 0 K. They say how a perfect crystal gives at first, and nothing of when it yields or breaks. Our DFT code, VASP or ABINIT gives the forces and stresses, and our own scripts fit the constants to them. Outside our DFT code they also relax the atoms, and they correct VASP's stress for its cutoff."}, "notes": ["Our DFT code strained the relaxed crystal, in revPBE."], "values": {"bulk_modulus_in_GPa": 107, "shear_modulus_in_GPa": 65, "Young's_modulus_in_GPa": 162}, "structure": {"cell": {"a": 9.861, "b": 8.872, "c": 5.394, "beta": 106.72}, "sites": [["Na", "4e", 0, 0.2001, 0.25], ["V", "4e", 0, 0.5947, 0.25], ["Si", "8f", 0.2092, 0.0903, 0.762], ["O", "8f", 0.1163, 0.4202, 0.1465], ["O", "8f", 0.1363, 0.255, 0.698], ["O", "8f", 0.1496, 0.0067, 0.986]], "relaxed_in": "revPBE", "starting_structure": "a measured one from the Crystallography Open Database"}, "notes_on_the_results": {"notes": ["Elastic constants in GPa (atoms relaxed under strains of about 1%, x along a and y in the plane of a and b, averaged over magnetic domains): C₁₁ = 193, C₁₂ = 79.4, C₁₃ = 45.4, C₂₂ = 184, C₂₃ = 52.9, C₃₃ = 245, C₄₄ = 59.6, C₅₅ = 46.3, C₆₆ = 83.2, C₁₅ = 11.3, C₂₅ = 12.0, C₃₅ = 10.4, C₄₆ = −4.0.", "A polycrystal, by Hill's mean: bulk modulus 107 GPa, shear modulus 64.9 GPa, Young's modulus 162 GPa, Poisson's ratio 0.25."]}, "run_times": {"this_calculation": ["Our DFT code, revPBE relaxation in a fixed cell for the elastic constants, 13 runs (40 atoms, 252 k-points, spin-polarised): from 1.9 min (2 steps) to 11 min (8 steps) on 16 vCPUs, summing to 88 min.", "Our DFT code, revPBE single point for the elastic constants (40 atoms, 252 k-points, spin-polarised): 2.7 min on 16 vCPUs (Intel Xeon).", "Together these used 24 vCPU-hours."]}}